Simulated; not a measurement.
{"formula": "RbEu3F10", "space_group": "Fm-3m", "property": "electronic permittivity and Born charges", "method": {"name": "HSE06 perturbation theory, with the ions held, on the structure from r²SCAN, in its magnetic order", "program": "dft", "known_error": "In our tests of HSE06 on 15 magnetic insulators, beside four in which it gave no value or didn't finish, the electronic permittivity was typically 6% from the measured one, and no crystal's mean error was much over 10%, except in two compounds of Eu, whose values were 20 and 51% too high."}, "notes": ["The indices and the reflectance, at normal incidence, hold well below the gap and above the vibrations, and the polarisability is by Clausius and Mossotti's relation.", "Tensors have x along a and y in the plane of a and b, and a Born tensor is that of the atom at its site's listed position, with a row for each direction of the field. An element's sites are numbered in the structure's order.", "The structure's stability wasn't tested in HSE06.", "The remaining notes are on the crystal's structure and ground state.", "r²SCAN puts Eu's filled 4f levels too high, which narrows the gap of a compound of divalent Eu or closes it, and its volume can be 5% too small. It also binds trivalent Eu too weakly, by about 0.6 eV for each Eu atom beyond its usual error, in our test against measurement.", "Beside the open 4f shell of trivalent Ce, Eu or Yb, the gap in r²SCAN usually opens at the 4f levels, and was 4 to 8 times too narrow in our tests on five oxides.", "r²SCAN can choose the wrong magnetic order, or give one to a crystal that really has none."], "caution": "Some of these results are doubtful; see the notes after them.", "structure": {"cell": {"a": 11.85}, "sites": [["Rb", "8c", 0.25, 0.25, 0.25], ["Eu", "24e", 0.2601, 0, 0], ["F", "32f", 0.3886, 0.3886, 0.3886], ["F", "48h", 0, 0.1652, 0.1652]], "relaxed_in": "r²SCAN", "starting_structure": "a measured one from the Crystallography Open Database"}, "values": {"electronic_permittivity": 2.38, "refractive_index": 1.54, "principal_refractive_indices": [1.542, 1.542, 1.542], "birefringence": 0.0, "reflectance_below_the_gap": 0.046, "electronic_polarisability_Å3_per_formula_unit": 15.6, "electronic_permittivity_tensor": [[2.38, 0, 0], [0, 2.38, 0], [0, 0, 2.38]], "born_charges_e": [{"site": "Rb", "mean": 1.27}, {"site": "Eu", "mean": 3.87, "tensor": [[3.93, 0, 0], [0, 3.85, 0], [0, 0, 3.85]]}, {"site": "F1", "mean": -1.32, "tensor": [[-1.32, 0.2, 0.2], [0.2, -1.32, 0.2], [0.2, 0.2, -1.32]]}, {"site": "F2", "mean": -1.27, "tensor": [[-0.77, 0, 0], [0, -1.51, 0.69], [0, 0.69, -1.51]]}]}, "ground_state": {"method": "r²SCAN", "program": "dft", "energy_above_hull_meV_per_atom": 0, "magnetic_order": "ferromagnetic", "kind_of_order_is_decided_in_this_method": false}, "notes_on_the_results": {"notes": ["Where the gap without exact exchange is narrow or closed, as it is here, HSE06's electronic permittivity can be far off.", "The remaining notes are on the crystal's structure and ground state.", "Its Eu has a moment of about 6 μB, which marks it as trivalent, or nearly so. The real trivalent ion has no moment in its ground state, since its orbital moment, which is left out here, cancels its spin. r²SCAN also puts its one empty majority-spin 4f level at or just above the Fermi level, which closes any real gap or makes it far too narrow.", "The magnetic order is undecided, since the lowest states are too close to rank with confidence."]}, "run_times": {"this_property": ["HSE06 single point (28 atoms, 3×3×3 k-mesh, spin-polarised): 82 s on 16 vCPUs (Intel Xeon).", "HSE06 DFPT permittivity and Born charges with their ground state (28 atoms, 3×3×3 k-mesh, further k-points of its own for the field's response, spin-polarised): 9.3 min on 32 vCPUs (Intel Xeon).", "Together these used 5.3 vCPU-hours."]}}